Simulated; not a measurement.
{"material": "amorphous SiO₂/largely crystalline HfO₂ with an oxide layer of 75% La and 25% P", "family": "dipole layers between amorphous silica and largely crystalline hafnia", "design": {"dopant": "La", "codopant": "P", "share": 25}, "added_cations_1e14_per_cm2": {"La": 5.44, "P": 1.81}, "method": "Learned potentials made this structure. NEP89 quenched the two films, and PET-MAD relaxed them, and then, with every mass set to 25 u, melted the middle of the stack at 5000 K, held it at 3200 K for 4.5 ps, cooled it to 1400 K in 9 ps and then to 100 K, and relaxed it. r²SCAN at 500 eV (PAW, Γ point, dipole correction) then relaxed it for up to 12 steps, towards 0.12 eV/Å. Atoms tagged 0 stayed where the potentials put them, and those tagged 2 moved as one body. The undoped stacks' and crystalline oxides' values were calculated beforehand in the DFT code, with the same PAW files. A threshold shift is the vacuum step of a blank, which is the same stack with a layer of HfO₂, less this stack's. In trials with P alone, no chain of bonds joined the silica to the hafnia in 3 of 16 cells. The shift of such a cell is that of two separate faces with the oxide between them, and not of a bonded gate stack.", "check_against_measurements": "This method missed its check: for six elements, differences between mean shifts were 0.32 V off, where 0.25 was allowed and predicting no change gives 0.44. That supports a large change's direction, and not its size. The other quantities are unchecked. No measured shift was compared for P.", "limits": "There is no silicon channel, gate metal or fixed charge, and the layer was put at the interface by hand. The potentials have no explicit long-range electrostatics. PET-MAD's energies favour large dipoles more than r²SCAN's do, so it probably exaggerates differences between layers. The slab's free faces can set its gap. The melt's height is fixed by an assumed volume for each oxide, which the added thickness mostly repeats.", "note": "This is one small glass. Its step scatters from glass to glass by 0.6 to 1.2 V, depending on the layer, so only the mean of many is a prediction. A state's shares are as the DFT code divides it among the atoms, and another division would give other shares.", "zero_of_the_shifts": "The blank only adds HfO₂ to HfO₂, which should shift nothing, yet its vacuum step lies 0.26 ± 0.05 V from that of the stack with no layer, for an unknown cause. So the zero of these shifts is unsure by about that much, and those from the blank were mostly more negative than the measured ones.", "threshold_shift_of_all_cells_V": {"mean": -0.515, "standard_error": 0.074, "cells": 128, "mean_from_the_stack_with_no_layer": -0.25}, "r2SCAN": {"vacuum_step_hafnia_less_silica_eV": -0.756, "slab_gap_eV": 4.463, "highest_filled_state_shares": {"O": 0.93, "Si": 0.0, "Hf": 0.03, "La": 0.04, "P": 0.0}, "lowest_empty_state_shares": {"O": 0.4, "Si": 0.0, "Hf": 0.6, "La": 0.0, "P": 0.0}, "threshold_shift_V": 0.008, "largest_force_left_eV_per_angstrom": 0.063, "dopants": {"La": {"effective_coordination_number": 5.54, "oxygen_bond_angstrom": 2.425, "share_of_its_oxygens_on_Si": 0.42, "share_of_its_oxygens_on_Hf": 0.5}, "P": {"effective_coordination_number": 3.94, "oxygen_bond_angstrom": 1.536, "share_of_its_oxygens_on_Si": 0.38, "share_of_its_oxygens_on_Hf": 0.25}}, "Si_O_Si_bridges": 41, "oxygens_on_one_Si": 14, "O_O_bonds": 0}, "structure_from_the_learned_potentials": {"cell_angstrom": [10.5, 10.5, 30.0], "elements": "O Si Si O Si Si O O O O O O O O Si Si O Si O O Si O Si O O O O O O O O O Si Si Si Si O Si O O O O O O O O O Si Si Si O O Si O Si Si Si O O Si O Si O O O O O O O O Si O O O O Hf O Hf Hf O O Hf O O Hf O O O O O O O O O Hf O O O O Hf Hf O Hf Hf Hf O O Hf O Hf O O Hf Hf Hf O Hf O Hf Hf O Hf O O O O O O O O O O O O Hf O O Hf O O Hf Hf O O O O La O O O La La O La O O P P O La O O O La O O", "tags": "0011110101001001111010101000011110000011100111111000010001011110000010012121122121112112222211121212122112222122222112121111111221211112222112121111111111111111111111", "positions_angstrom": [[3.792, 8.636, 7.804], [7.759, 6.128, 6.071], [9.753, 1.109, 9.55], [6.728, 0.674, 14.815], [10.453, 8.758, 9.047], [1.546, 10.25, 10.994], [2.529, 9.743, 5.875], [3.93, 5.0, 9.981], [0.84, 8.974, 7.678], [9.673, 7.343, 9.168], [9.82, 1.981, 8.206], [0.315, 0.647, 6.186], [1.018, 8.905, 10.271], [5.934, 2.507, 5.78], [5.158, 8.145, 8.545], [5.954, 9.575, 11.192], [8.9, 1.48, 13.744], [3.139, 1.32, 9.156], [1.472, 10.022, 12.581], [5.305, 6.587, 8.163], [1.908, 9.214, 13.942], [7.894, 6.068, 7.682], [8.929, 5.776, 14.138], [7.062, 10.428, 5.735], [6.457, 2.97, 9.879], [6.581, 5.103, 5.623], [7.075, 1.338, 7.933], [5.059, 8.904, 5.497], [7.426, 7.683, 5.662], [5.186, 8.58, 10.11], [6.171, 8.027, 14.091], [6.427, 0.429, 10.33], [7.903, 3.505, 10.456], [0.003, 4.905, 6.21], [1.467, 10.311, 6.96], [2.9, 5.617, 6.004], [6.392, 8.9, 7.802], [5.436, 4.038, 6.088], [7.701, 5.033, 14.84], [8.472, 6.972, 13.162], [8.819, 2.096, 10.453], [0.161, 3.307, 6.056], [8.515, 2.015, 5.884], [7.814, 3.716, 12.025], [3.265, 8.412, 13.777], [0.522, 0.996, 10.602], [2.698, 2.823, 9.439], [8.347, 0.348, 14.791], [6.102, 1.519, 9.175], [7.073, 1.446, 6.314], [10.377, 5.223, 7.809], [4.625, 1.343, 8.512], [3.629, 8.592, 6.168], [8.645, 4.766, 9.752], [6.535, 8.962, 6.164], [9.963, 1.967, 6.586], [4.356, 5.309, 8.428], [2.18, 10.392, 15.037], [9.2, 5.596, 5.489], [2.839, 3.92, 10.612], [2.975, 0.292, 10.424], [7.55, 8.292, 13.299], [9.427, 10.052, 9.186], [1.372, 5.433, 5.536], [4.016, 4.548, 5.417], [2.956, 5.472, 7.629], [5.168, 4.098, 7.703], [2.117, 0.875, 8.033], [6.967, 2.678, 17.14], [3.246, 7.139, 5.596], [9.157, 5.873, 8.662], [5.268, 10.272, 12.453], [4.369, 7.569, 24.583], [4.457, 8.064, 16.501], [0.871, 10.383, 24.538], [5.945, 0.064, 20.404], [4.366, 9.298, 20.996], [0.871, 3.763, 23.048], [4.371, 9.015, 23.061], [7.87, 9.494, 20.851], [6.123, 5.178, 22.567], [2.53, 5.082, 20.309], [5.872, 7.351, 19.772], [4.429, 4.448, 20.827], [4.37, 3.762, 23.05], [1.036, 1.11, 20.303], [6.681, 1.709, 19.644], [6.122, 10.428, 22.577], [0.87, 5.129, 24.523], [7.868, 10.383, 24.538], [7.873, 5.13, 24.523], [2.621, 5.177, 22.567], [9.711, 8.787, 18.985], [9.732, 4.096, 18.696], [2.723, 10.398, 20.418], [7.868, 2.325, 24.579], [8.258, 6.502, 20.072], [7.868, 7.57, 24.582], [2.403, 9.421, 18.75], [6.119, 6.425, 24.153], [7.679, 8.125, 18.987], [4.368, 2.323, 24.581], [0.871, 9.017, 23.064], [0.629, 2.629, 18.986], [6.352, 5.517, 20.545], [2.621, 2.648, 22.766], [9.621, 7.902, 22.772], [7.87, 9.016, 23.062], [9.619, 10.429, 22.582], [7.768, 1.1, 17.925], [6.119, 7.902, 22.77], [2.62, 10.429, 22.579], [9.62, 6.424, 24.153], [9.619, 1.182, 24.162], [2.62, 6.425, 24.153], [8.807, 0.374, 16.327], [9.626, 5.083, 20.451], [0.87, 2.325, 24.578], [9.84, 10.266, 20.415], [6.12, 1.178, 24.16], [9.812, 6.431, 15.463], [1.221, 7.896, 18.929], [3.072, 6.594, 19.022], [6.673, 9.898, 18.515], [0.762, 6.332, 20.161], [0.965, 2.074, 17.118], [4.192, 1.147, 19.963], [9.619, 2.65, 22.768], [4.374, 10.381, 24.535], [2.434, 3.645, 18.934], [4.371, 5.129, 24.524], [4.76, 5.312, 16.646], [0.81, 3.866, 20.917], [0.943, 9.077, 20.921], [4.907, 6.796, 17.913], [9.621, 5.177, 22.566], [6.118, 2.65, 22.767], [7.869, 3.764, 23.049], [2.621, 7.903, 22.771], [7.859, 4.132, 20.983], [2.286, 1.706, 15.775], [2.62, 1.18, 24.161], [7.064, 7.114, 17.434], [0.87, 7.569, 24.582], [9.38, 1.258, 19.094], [4.304, 4.299, 13.678], [6.536, 1.906, 12.894], [10.039, 4.872, 13.461], [4.288, 1.815, 13.922], [0.867, 7.511, 16.987], [4.827, 9.87, 15.028], [4.808, 2.91, 18.44], [1.456, 4.332, 11.224], [7.811, 4.839, 17.078], [2.123, 2.92, 13.983], [3.584, 2.942, 11.799], [3.559, 3.034, 13.371], [0.763, 7.027, 15.536], [3.918, 1.544, 16.691], [4.362, 6.411, 14.69], [7.272, 8.786, 11.74], [1.885, 6.123, 15.153], [6.092, 4.865, 18.745], [10.401, 3.038, 12.507], [8.481, 9.39, 14.067], [0.706, 8.273, 14.559]]}, "structure_after_r2SCAN": {"cell_angstrom": [10.5, 10.5, 30.0], "elements": "O Si Si O Si Si O O O O O O O O Si Si O Si O O Si O Si O O O O O O O O O Si Si Si Si O Si O O O O O O O O O Si Si Si O O Si O Si Si Si O O Si O Si O O O O O O O O Si O O O O Hf O Hf Hf O O Hf O O Hf O O O O O O O O O Hf O O O O Hf Hf O Hf Hf Hf O O Hf O Hf O O Hf Hf Hf O Hf O Hf Hf O Hf O O O O O O O O O O O O Hf O O Hf O O Hf Hf O O O O La O O O La La O La O O P P O La O O O La O O", "tags": "0011110101001001111010101000011110000011100111111000010001011110000010012121122121112112222211121212122112222122222112121111111221211112222112121111111111111111111111", "positions_angstrom": [[3.792, 8.636, 7.804], [7.759, 6.128, 6.071], [9.73, 1.125, 9.562], [6.806, 0.91, 14.836], [10.46, 8.775, 9.062], [1.537, 10.316, 11.011], [2.529, 9.743, 5.875], [3.949, 5.044, 9.978], [0.84, 8.974, 7.678], [9.686, 7.35, 9.16], [9.82, 1.981, 8.206], [0.315, 0.647, 6.186], [1.018, 8.963, 10.287], [5.934, 2.507, 5.78], [5.158, 8.145, 8.545], [5.948, 9.637, 11.194], [8.942, 1.694, 13.695], [3.135, 1.349, 9.148], [1.49, 10.133, 12.6], [5.305, 6.587, 8.163], [1.986, 9.443, 13.999], [7.894, 6.068, 7.682], [9.054, 6.022, 14.164], [7.062, 10.428, 5.735], [6.435, 2.997, 9.865], [6.581, 5.103, 5.623], [7.075, 1.338, 7.933], [5.059, 8.904, 5.497], [7.426, 7.683, 5.662], [5.198, 8.609, 10.112], [6.253, 8.222, 14.132], [6.436, 0.454, 10.299], [7.882, 3.532, 10.436], [0.003, 4.905, 6.21], [1.467, 10.311, 6.96], [2.9, 5.617, 6.004], [6.392, 8.9, 7.802], [5.436, 4.038, 6.088], [7.83, 5.326, 14.906], [8.603, 7.217, 13.19], [8.777, 2.117, 10.439], [0.161, 3.307, 6.056], [8.515, 2.015, 5.884], [7.798, 3.8, 11.994], [3.342, 8.637, 13.864], [0.501, 1.046, 10.604], [2.722, 2.867, 9.392], [8.425, 0.588, 14.78], [6.095, 1.54, 9.165], [7.073, 1.446, 6.314], [10.377, 5.223, 7.809], [4.625, 1.343, 8.512], [3.629, 8.592, 6.168], [8.649, 4.774, 9.741], [6.535, 8.962, 6.164], [9.963, 1.967, 6.586], [4.356, 5.309, 8.428], [2.258, 10.675, 15.034], [9.2, 5.596, 5.489], [2.837, 3.971, 10.564], [2.966, 0.354, 10.435], [7.616, 8.491, 13.325], [9.424, 10.064, 9.19], [1.372, 5.433, 5.536], [4.016, 4.548, 5.417], [2.956, 5.472, 7.629], [5.168, 4.098, 7.703], [2.117, 0.875, 8.033], [7.31, 3.1, 17.092], [3.246, 7.139, 5.596], [9.157, 5.873, 8.662], [5.274, 10.392, 12.439], [4.728, 8.079, 24.557], [4.621, 8.328, 16.514], [1.23, 10.894, 24.512], [6.278, 0.55, 20.382], [4.717, 9.775, 20.967], [1.23, 4.274, 23.022], [4.73, 9.525, 23.035], [8.206, 9.958, 20.822], [6.482, 5.689, 22.541], [2.874, 5.527, 20.292], [6.212, 7.775, 19.768], [4.781, 4.916, 20.806], [4.729, 4.273, 23.025], [1.387, 1.557, 20.25], [7.003, 2.181, 19.595], [6.482, 10.939, 22.551], [1.229, 5.639, 24.498], [8.227, 10.893, 24.512], [8.232, 5.64, 24.498], [2.98, 5.688, 22.542], [10.025, 9.245, 18.967], [10.084, 4.547, 18.68], [3.067, 10.842, 20.363], [8.227, 2.835, 24.553], [8.612, 6.887, 19.871], [8.227, 8.08, 24.556], [2.719, 9.843, 18.701], [6.478, 6.935, 24.128], [7.969, 8.569, 18.928], [4.727, 2.833, 24.556], [1.23, 9.527, 23.038], [0.974, 3.084, 18.959], [6.7, 5.936, 20.507], [2.98, 3.159, 22.74], [9.98, 8.412, 22.746], [8.229, 9.526, 23.036], [9.978, 10.939, 22.556], [8.085, 1.535, 17.912], [6.478, 8.412, 22.745], [2.979, 10.94, 22.553], [9.979, 6.934, 24.128], [9.978, 1.692, 24.137], [2.979, 6.935, 24.128], [8.969, 0.649, 16.283], [9.985, 5.544, 20.428], [1.229, 2.836, 24.552], [10.172, 10.727, 20.376], [6.479, 1.688, 24.134], [9.952, 6.647, 15.507], [1.512, 8.34, 18.937], [3.386, 7.042, 19.036], [6.971, 10.352, 18.498], [1.107, 6.799, 20.194], [1.197, 2.516, 17.074], [4.513, 1.597, 19.88], [9.978, 3.16, 22.742], [4.733, 10.891, 24.509], [2.768, 4.105, 18.896], [4.73, 5.639, 24.498], [4.874, 5.606, 16.714], [1.158, 4.321, 20.891], [1.288, 9.544, 20.887], [5.19, 7.128, 17.928], [9.98, 5.688, 22.54], [6.477, 3.16, 22.741], [8.228, 4.274, 23.023], [2.98, 8.414, 22.745], [8.218, 4.599, 20.964], [2.463, 2.001, 15.74], [2.979, 1.69, 24.135], [7.319, 7.561, 17.388], [1.229, 8.08, 24.556], [9.711, 1.706, 19.057], [4.236, 4.591, 13.525], [6.542, 1.988, 12.841], [10.117, 5.084, 13.46], [4.335, 2.117, 13.945], [1.001, 7.747, 17.06], [4.896, 10.097, 15.107], [5.088, 3.331, 18.297], [1.447, 4.405, 11.132], [8.187, 5.272, 17.138], [2.138, 3.141, 13.919], [3.588, 3.028, 11.757], [3.567, 3.273, 13.306], [0.892, 7.267, 15.612], [4.092, 1.822, 16.657], [4.459, 6.622, 14.72], [7.283, 8.895, 11.753], [2.0, 6.353, 15.215], [6.394, 5.298, 18.701], [10.39, 3.226, 12.496], [8.528, 9.636, 14.043], [0.797, 8.513, 14.648]]}, "run_times": ["melt and quench of 2 cells with the learned potential PET-MAD, 64 runs (166 atoms): 2,518 to 6,995 s each on 4 vCPUs (AMD EPYC, Intel Xeon).", "r²SCAN relaxation, 128 runs (166 atoms): 120 to 967 s each on 16 vCPUs (AMD EPYC, Intel Xeon).", "HSE06 single point, 4 runs (166 atoms): 465 to 1,938 s each on 16 vCPUs (AMD EPYC, Intel Xeon)."]}